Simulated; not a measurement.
{"formula": "ScZrAl2", "space_group": "P4/mmm", "property": "surface energy and work function", "of": {"face": "(1 1 0)", "termination": "ScZrAl2, with ScZrAl2 at 2.15 Å beneath it as cut"}, "method": {"name": "r²SCAN on a slab", "program": "dft", "known_error": "In our r²SCAN tests on four faces of Fe and Ni, work functions were 0.25 to 1.0 eV too low, and Fe's mean surface energy matched measurement; other magnets' are untested."}, "notes": ["The slab was started in the crystal's magnetic order, and no other was tried at the face.", "The surface stress is rough: in our test on one face of a metal, it went from 0.8 to 1.9 N/m with the mesh and the thickness.", "The slab is bare and stoichiometric. A learned potential (PET-OMat) chose its cut and starting positions, from which r²SCAN relaxed it. A reconstruction may have been missed, and no other thickness was tried."], "caution": "The crystal's structure or ground state is in some doubt; see the notes after the results.", "structure": {"cell": {"a": 3.035, "c": 8.38}, "sites": [["Sc", "1a", 0, 0, 0], ["Zr", "1b", 0, 0, 0.5], ["Al", "2h", 0.5, 0.5, 0.2511]], "relaxed_in": "r²SCAN", "starting_structure": "a calculated one from the Alexandria database", "slab": {"atoms": 40, "thickness_A": 10.7, "surface_cell": {"a": 4.29, "b": 16.76, "gamma": 90.0}}}, "values": {"surface_energy_J_per_m2": 1.39, "work_function_eV": 3.74, "tensile_surface_stress_averaged_over_directions_N_per_m": 2.4, "outer_atoms_move_out_from_slab_middle_A": {"Sc": 0.11, "Zr": 0.01, "Al": -0.11}}, "ground_state": {"method": "r²SCAN", "program": "dft", "energy_above_hull_meV_per_atom": 39, "magnetic_order": "antiferromagnetic", "kind_of_order_is_decided_in_this_method": false}, "notes_on_the_results": {"notes": ["The cut breaks 11.1 Al–Al (3.04 Å), 11.1 Sc–Al (3.01 Å), 11.1 Zr–Al (2.99 Å), 5.6 Sc–Sc (3.04 Å) and 5.6 Zr–Zr (3.04 Å) bonds per nm², for the two new faces together.", "The remaining notes are on the crystal's structure and ground state.", "The magnetic order is undecided, since the lowest states are too close to rank with confidence. DFT often gives a metal weak moments that the real one lacks, so this one's may not be real."]}, "run_times": {"this_property": ["The learned potential PET-OMat, first guess at the structure, which DFT may not use (8 atoms): 11 s on 4 vCPUs (AMD EPYC).", "The learned potential PET-OMat, screening and relaxations of candidate slabs, 3 runs (at most 96 atoms): from 22 s (1 face) to 2.3 min (14 faces) on 16 vCPUs (AMD EPYC), summing to 3.1 min.", "r²SCAN relaxation in a fixed cell, 5 runs (spin-polarised, cell with vacuum): from 21 s (8 atoms, 144 k-points, 4 steps) to 4.8 min (32 atoms, 36 k-points, 5 steps) on 16 vCPUs, summing to 10 min.", "r²SCAN single point, 6 runs (spin-polarised): from 9 s (8 atoms, 1,296 k-points) to 3.7 min (32 atoms, 72 k-points, cell with vacuum) on 16 vCPUs, summing to 9.3 min.", "r²SCAN single point (8 atoms, 324 k-points, spin-polarised, cell with vacuum): 64 s on 4 vCPUs (Intel Xeon).", "Together these used 6.0 vCPU-hours.", "These runs were for 4 cuts of its faces together."]}}